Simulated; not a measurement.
{"material": "Fm-3m Co(111) on P-6m2 NbN(10-10)", "family": "joints between two conductors", "design": {"substrate": "NbN P-6m2", "film": "Co Fm-3m", "fit": 1}, "method": "One abrupt interface between two stoichiometric slabs in vacuum, at 0 K, with the film strained to the substrate. Indices are on the axes of each space group's standard setting. Each crystal was relaxed beforehand in r²SCAN+rVV10 in VASP. The learned potential PET-MAD ranked its faces and endings, and with D3 chose the arrangement, and but for magnetic metals and some other magnets set the film's thinning and inner displacements and each slab's far face, which DFT holds as they are. r²SCAN+rVV10 in our DFT code (PAW, 480 eV, dipole correction) relaxed up to 6 Å on each side of the interface, and the same atoms of each slab alone, for up to three pairs of endings. The values are those of the pair with the highest work of separation less the cost of its two cuts, which is the potential's less what the bare slabs gain in DFT.", "check_against_measurements": {"summary": "The works were compared with published values for 30 pairs. The 6 pairs of solid elements, whose values rest on estimated surface energies, were 0.27 J/m² off (root mean square), but the 24 of a metal on a carbide, nitride or boride, mostly measured as liquid drops and then raised by 28% (the median by which the solid metals' calculated surface energies exceed their liquids' measured surface tensions), were 1.3 J/m² too high on average, and their differences hardly beat predicting none (1.15 against 1.26 J/m²). The work functions of 41 faces, nearly all of elements, were 0.31 eV off, and 0.11 eV too low on average. Works between other compounds, and the distance, are unchecked. About a fifth of the library was added after this comparison: most of its magnets, ordered alloys and semimetals, every crystal of over 24 atoms, and those with Pr, Nd or a noble gas.", "properties": {"work of separation": {"bar": "missed, with an error in a change of 1.18 J/m², against a bar of 0.45 and 1.44 for predicting no change", "least_change_taken_as_resolved": "1.45 J/m²"}, "contact potential": {"bar": "missed, with an error in a change of 0.41 eV, against a bar of 0.30 and 0.82 for predicting no change", "least_change_taken_as_resolved": "0.45 eV"}}}, "warnings": ["Nothing tests how far the two crystals would react in time, or whether this interface could be grown. Other faces, endings or oxygen contents can give very different values."], "substrate": {"formula": "NbN", "space_group": "P-6m2", "lattice_lengths_A": [2.948, 2.948, 2.873], "face": "(10-10)", "cells_in_the_ending": 1, "outer_planes_before_relaxing": "N, Nb at 0.9 Å, N at 2.6 Å", "on_the_relaxed_bare_face": "each element's outermost atom lies at a depth of 0.0 Å for N and 0.6 Å for Nb", "bare_work_function_eV": 5.57}, "film": {"formula": "Co", "space_group": "Fm-3m", "lattice_lengths_A": [3.502, 3.502, 3.502], "face": "(111)", "cells_in_the_ending": 1, "outer_planes_before_relaxing": "Co, Co at 2.0 Å", "note": "The lattice lengths are the unstrained crystal's, and the bare levels the strained film's.", "bare_work_function_eV": 5.29}, "fit": "5 cells of Co(111) on 3 of NbN(10-10), with [1-21] along [1-213], in 25.4 Å² and 60 atoms; the film is strained by +0.1% and −4.4% in the plane and +2.4% along its normal", "values": {"work_of_separation_J_per_m2": 2.87, "shortest_distance_across_A": 1.91, "contact_potential_eV": -0.27}, "standard_errors": {}, "definitions": {"work_of_separation_J_per_m2": "The energy to part the interface into two relaxed slabs, with the film still strained.", "shortest_distance_across_A": "The shortest distance between an atom of the substrate and one of the film.", "contact_potential_eV": "The film's work function less the substrate's, on the bare faces that join."}, "search": ["the learned potential PET-MAD, with D3's dispersion, relaxed 32 placings, and has a work of separation of 3.37 J/m² for this one", "NbN ends, before relaxing and in one cell of its face, in N, Nb at 0.9 Å, N at 2.6 Å", "the potential has no spin, and was given Ni in place of Co", "in the search, ferromagnetic Co kept its bulk's structure throughout"], "other_endings": [], "bonding": "shortest distance across 1.91 Å (Co–N, the film's atom first); contacts within 1.17 times their covalent radii and 0.7 Å of both atoms' shortest: Co–N 15.7 per nm² at 1.91–2.19 Å, Co–Nb 11.8 per nm² at 2.76–2.78 Å", "structure": {"cell_A": [[2.873, 2.948, 0.0], [-5.746, 2.948, 0.0], [0.0, 0.0, 38.4]], "symbols": "Nb N Nb N Nb N Nb N Nb N Nb N Nb N Nb N Nb N Nb N Nb N Nb N Nb N Nb N Nb N Co Co Co Co Co Co Co Co Co Co Co Co Co Co Co Co Co Co Co Co Co Co Co Co Co Co Co Co Co Co", "substrate_atoms": 30, "positions_from_the_learned_potential_A": [[-2.87, 5.89, 7.67], [-1.44, 4.42, 8.51], [-2.87, 4.42, 10.19], [-1.44, 2.95, 11.05], [-2.87, 5.9, 12.76], [-1.44, 4.42, 13.61], [-2.87, 4.42, 15.32], [-1.44, 2.95, 16.14], [-2.88, 2.94, 17.89], [-1.42, 4.4, 18.55], [-0.0, 2.95, 7.67], [-4.31, 4.42, 8.51], [-0.0, 1.47, 10.19], [-4.31, 2.95, 11.05], [-0.0, 2.95, 12.76], [1.44, 1.47, 13.61], [0.0, 1.47, 15.32], [-4.31, 2.95, 16.16], [-0.0, 0.0, 17.91], [1.44, 1.48, 18.71], [-2.87, 2.95, 7.67], [-1.44, 1.47, 8.51], [-0.0, 4.42, 10.19], [1.43, 2.95, 11.05], [-2.87, 2.95, 12.76], [-1.44, 1.47, 13.61], [-2.87, 1.47, 15.31], [1.43, 2.94, 16.17], [-0.0, 2.95, 17.89], [-1.46, 1.49, 18.55], [-0.44, 1.34, 30.73], [0.9, 0.94, 28.66], [2.82, 2.91, 26.59], [-0.44, 1.34, 24.52], [0.9, 0.94, 22.45], [2.82, 2.91, 20.38], [-2.16, 3.11, 30.73], [-0.82, 2.71, 28.66], [-1.78, 1.73, 26.59], [-2.16, 3.11, 24.52], [-0.82, 2.71, 22.45], [-1.78, 1.73, 20.38], [0.13, 3.7, 30.73], [1.48, 3.3, 28.66], [0.52, 2.32, 26.59], [0.13, 3.7, 24.52], [1.48, 3.3, 22.45], [0.52, 2.32, 20.38], [1.86, 1.93, 30.73], [-2.55, 4.48, 28.66], [-3.5, 3.5, 26.59], [1.86, 1.93, 24.52], [-2.55, 4.48, 22.45], [-3.5, 3.5, 20.38], [-4.46, 2.52, 30.73], [-3.12, 2.12, 28.66], [-1.21, 4.09, 26.59], [-4.46, 2.52, 24.52], [-3.12, 2.12, 22.45], [-1.21, 4.09, 20.38]], "relaxed_positions_A": [[-2.87, 5.89, 7.67], [-1.44, 4.42, 8.51], [-2.87, 4.42, 10.19], [-1.44, 2.95, 11.05], [-2.87, 5.9, 12.76], [-1.44, 4.42, 13.61], [-2.88, 4.42, 15.32], [-1.44, 2.94, 16.14], [-2.88, 2.93, 17.87], [-1.44, 4.39, 18.5], [-0.0, 2.95, 7.67], [-4.31, 4.42, 8.51], [-0.0, 1.47, 10.19], [-4.31, 2.95, 11.05], [0.0, 2.95, 12.76], [1.44, 1.47, 13.61], [-0.0, 1.46, 15.31], [-4.32, 2.94, 16.17], [-0.01, -0.02, 17.9], [1.42, 1.45, 18.66], [-2.87, 2.95, 7.67], [-1.44, 1.47, 8.51], [-0.0, 4.42, 10.19], [1.43, 2.95, 11.05], [-2.87, 2.95, 12.76], [-1.44, 1.47, 13.61], [-2.88, 1.47, 15.31], [1.43, 2.93, 16.17], [-0.01, 2.93, 17.87], [-1.46, 1.47, 18.49], [-0.42, 1.44, 30.72], [0.92, 1.05, 28.65], [2.84, 3.01, 26.58], [-0.43, 1.39, 24.55], [0.91, 0.97, 22.56], [2.86, 2.9, 20.66], [-2.14, 3.21, 30.72], [-0.8, 2.81, 28.65], [-1.76, 1.83, 26.58], [-2.15, 3.14, 24.53], [-0.83, 2.71, 22.44], [-1.72, 1.69, 20.38], [0.15, 3.8, 30.72], [1.49, 3.4, 28.65], [0.54, 2.42, 26.58], [0.14, 3.75, 24.53], [1.46, 3.33, 22.51], [0.6, 2.27, 20.5], [1.88, 2.03, 30.72], [-2.53, 4.58, 28.65], [-3.49, 3.6, 26.58], [1.88, 1.98, 24.56], [-2.52, 4.46, 22.53], [-3.51, 3.55, 20.5], [-4.44, 2.62, 30.72], [-3.1, 2.22, 28.65], [-1.19, 4.19, 26.58], [-4.44, 2.56, 24.55], [-3.12, 2.12, 22.44], [-1.2, 4.11, 20.38]], "largest_force_eV_per_A": 0.028}, "run_times": ["structure search with the learned potential PET-MAD and D3 (60 atoms): 112 s on 16 vCPUs (AMD EPYC).", "r²SCAN+rVV10 relaxation of a slab in our DFT code (60 atoms): 3,549 s on 16 vCPUs (Intel Xeon).", "r²SCAN+rVV10 single point of a slab in our DFT code, 3 runs (30 to 60 atoms): 34 to 1,794 s each on 16 vCPUs (Intel Xeon).", "r²SCAN+rVV10 relaxation of a slab in our DFT code, 2 runs (30 atoms): 53 to 74 s each on 16 vCPUs (AMD EPYC, Intel Xeon)."]}